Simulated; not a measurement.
{"formula": "Y2NiAl7", "space_group": "I4_1md", "property": "relaxed structure and formation energy", "method": {"name": "r²SCAN", "program": "dft", "known_error": "On alloys and other crystals with few anions or none in our tests, it missed measured formation enthalpies by 0.05 eV per atom and volumes by 1.5% on average. Its competing phases and elements may have used any of our builds. Put on one zero, their energies agreed within 0.13 meV per atom in nine of ten, but about one magnetic run in fifty ended in another state."}, "notes": ["A learned potential took the relaxation's first steps, and DFT finished it. No distortion of lower symmetry was looked for, except any that an order of spins or orbitals brings, so the crystal may be unstable against one.", "The hull is built from a list of measured and predicted phases of these elements, in the same method. Most of those were relaxed by a learned potential and then loosely by DFT, which in a few left the potential's cell as it was.", "In our tests the cohesive energies of 22 transition metals missed by 0.4 eV per atom on average, and a compound carries its elements' errors in proportion.", "The states at the Fermi level are averaged over about 0.1 eV.", "A label such as Y1 counts that element's sites, in the structure's order.", "The formation energy is relative to hcp Y (ferromagnetic in r²SCAN, unlike the real metal; the moments lower that metal by about 40 meV per Y atom), ferromagnetic fcc Ni and fcc Al.", "Our list of phases has no other structure of this formula, so none was compared."], "values": {"formation_energy_eV_per_atom": -0.463, "energy_above_hull_meV_per_atom": 76, "cohesive_energy_eV_per_atom": 4.27, "band_gap_eV": 0.0, "states_at_fermi_level_per_eV_per_atom": 0.23, "unenhanced_sommerfeld_coefficient_mJ_per_K2_per_mol_of_atoms": 0.53, "density_g_per_cm3": 3.79, "volume_Å3_per_atom": 18.66, "magnetic_order": "none", "dimensions_of_bonding": 3, "is_polar": true, "nearest_neighbours_Å": {"Ni–Al": 2.3, "Al–Al": 2.46, "Y–Al": 3.07}, "neighbours": {"Y1 and Y2": "14 Al at 3.07 to 3.48 Å and 2 Ni at 3.23 to 3.25 Å", "Ni": "5 Al (1 at 2.30 and 4 at 2.37 Å) and 4 Y (2 at 3.23 and 2 at 3.25 Å)", "Al1": "5 Al (1 at 2.46 and 4 at 2.59 Å) and 4 Y (2 at 3.18 and 2 at 3.20 Å)", "Al2": "5 Al (1 at 2.46 and 4 at 2.63 Å) and 4 Y (2 at 3.16 and 2 at 3.19 Å)", "Al3": "1 Ni at 2.30 Å, 4 Al at 2.72 Å and 4 Y (2 at 3.07 and 2 at 3.09 Å)", "Al4": "1 Ni at 2.37 Å, 7 Al at 2.59 to 3.14 Å and 4 Y at 3.37 to 3.48 Å"}, "lowest_mixture_of_other_formulas": [{"formula": "YNi3Al9", "space_group": "R32", "share_of_atoms": 0.433, "formation_energy_eV_per_atom": -0.553, "structure_is_by_analogy": true}, {"formula": "YAl2", "space_group": "Fd-3m", "share_of_atoms": 0.3, "formation_energy_eV_per_atom": -0.581, "structure_is_from": "the Materials Project"}, {"formula": "YAl3", "space_group": "P6_3/mmc", "share_of_atoms": 0.267, "formation_energy_eV_per_atom": -0.468, "structure_is_from": "the Materials Project"}], "energy_above_that_mixture_meV_per_atom": 76}, "structure": {"cell": {"a": 5.87, "c": 21.658}, "sites": [["Y", "4a", 0, 0, 0], ["Y", "4a", 0, 0, 0.4973], ["Ni", "4a", 0, 0, 0.6856], ["Al", "4a", 0, 0, 0.1909], ["Al", "4a", 0, 0, 0.3044], ["Al", "4a", 0, 0, 0.7919], ["Al", "16c", 0.2322, 0.2551, 0.8755]], "relaxed_in": "r²SCAN", "before_relaxation": {"source": "a guess, made by putting other elements into another crystal's structure, and relaxing or resizing it with learned potentials", "space_group": "I4_1md", "cell": {"a": 5.895, "c": 21.487}, "sites": [["Y", "4a", 0, 0, 0], ["Y", "4a", 0, 0, 0.4976], ["Ni", "4a", 0, 0, 0.6852], ["Al", "4a", 0, 0, 0.1904], ["Al", "4a", 0, 0, 0.3047], ["Al", "4a", 0, 0, 0.7927], ["Al", "16c", 0.2319, 0.2555, 0.8756]]}}, "notes_on_the_results": {"notes": ["The relaxed crystal is itself among the listed phases, one built by analogy with a form of La₂NiAl₇.", "No lower state came from starting with parallel spins.", "Its electrons could fill whole bands, but these overlap the next by at least 0.84 eV."]}, "run_times": {"relaxation_and_ground_state": ["The learned potential PET-OMat, first guess at the structure, which DFT may not use (20 atoms): 11 s on 4 vCPUs (AMD EPYC).", "r²SCAN single point, 2 runs (20 atoms): 19 s (100 k-points, light settings) and 38 s (32 k-points, spin-polarised) on 4 vCPUs (Intel Xeon).", "r²SCAN single point, 3 runs (20 atoms): from 7 s (243 k-points) to 28 s (100 k-points, spin-polarised, light settings) on 16 vCPUs, summing to 51 s.", "r²SCAN relaxation (20 atoms, 100 k-points, 5 steps): 9 s on 16 vCPUs (AMD EPYC).", "r²SCAN single point with band energies (20 atoms, 147 k-points, bands at 65 k-points): 24 s on 16 vCPUs (Intel Xeon).", "Together these used 27 vCPU-minutes."]}}